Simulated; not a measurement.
{"formula": "Be3WN4", "space_group": "Pmn2_1", "property": "electric field gradients and quadrupole couplings", "method": {"name": "r²SCAN", "program": "dft", "known_error": "In our tests on 74 crystals, 83 quadrupole couplings of various elements lay typically 10% from the measured ones, and within 25% four times in five, though small ones can be far off."}, "notes": ["The gradients are for atoms at rest. Vzz is the tensor's principal value of largest size. A coupling is the size of eQVzz/h, for the isotope's tabulated quadrupole moment Q (Stone, IAEA, INDC(NDS)-0833, 2021). A site's number counts its element's sites in the structure's order.", "Spin–orbit coupling is left out, which can move the gradients at and beside W. In our tests it moved some heavy elements' by next to nothing, and Bi's in Bi₂Se₃ by over half.", "We haven't compared a gradient at W with measurement, so the known error doesn't cover it.", "The remaining notes are on the crystal's structure and ground state.", "The gap in r²SCAN is typically 20 to 30% too narrow, by our tests."], "caution": "Some of these results are doubtful; see the notes after them.", "structure": {"cell": {"a": 5.927, "b": 5.119, "c": 4.691}, "sites": [["Be", "2a", 0, 0.1847, 0], ["Be", "4b", 0.248, 0.3398, 0.4988], ["W", "2a", 0, 0.8352, 0.4933], ["N", "2a", 0, 0.1823, 0.3742], ["N", "2a", 0, 0.836, 0.8894], ["N", "4b", 0.241, 0.3397, 0.8735]], "relaxed_in": "r²SCAN", "starting_structure": "a guess, made by putting other elements into another crystal's structure, and relaxing or resizing it with learned potentials"}, "values": {"sites": {"Be1": {"Vzz_1e21_V_per_m2": 0.21, "asymmetry": 0.3, "isotope": "9Be", "quadrupole_coupling_size_MHz": 0.272, "highest_NQR_line_MHz": 0.138}, "Be2": {"Vzz_1e21_V_per_m2": 0.104, "asymmetry": 0.86, "isotope": "9Be", "quadrupole_coupling_size_MHz": 0.133, "highest_NQR_line_MHz": 0.074}, "W": {"Vzz_1e21_V_per_m2": 9.39, "asymmetry": 0.22}, "N1": {"Vzz_1e21_V_per_m2": -0.51, "asymmetry": 0.56, "Vzz_axis": "at 48° to its shortest bond (to Be)", "isotope": "14N", "quadrupole_coupling_size_MHz": 0.25, "highest_NQR_line_MHz": 0.223}, "N2": {"Vzz_1e21_V_per_m2": -0.59, "asymmetry": 0.01, "Vzz_axis": "along c (towards a neighbouring W)", "isotope": "14N", "quadrupole_coupling_size_MHz": 0.29, "highest_NQR_line_MHz": 0.219}, "N3": {"Vzz_1e21_V_per_m2": -0.199, "asymmetry": 0.65, "Vzz_axis": "at 71° to its shortest bond (to Be)", "isotope": "14N", "quadrupole_coupling_size_MHz": 0.098, "highest_NQR_line_MHz": 0.09}}}, "ground_state": {"method": "r²SCAN", "program": "dft", "energy_above_hull_meV_per_atom": 0, "magnetic_order": "none"}, "notes_on_the_results": {"notes": ["By Löwdin's projections, N1's p orbital along the axis of Vzz holds 1.38 electrons, and the two across it 1.41 each on average; N2's p orbital along the axis of Vzz holds 1.38 electrons, and the two across it 1.41 each on average; N3's p orbital along the axis of Vzz holds 1.37 electrons, and the two across it 1.42 each on average. These counts move charge from anions to cations, so they compare only between sites with like neighbours, and to about 0.03 electron. In our tests an imbalance of under 0.2 electron followed the gradient poorly.", "Where the asymmetry is near 1, Vzz's sign and axis say little."]}, "run_times": {"this_property": ["r²SCAN single point with electric field gradients (16 atoms, 280 k-points): 25 s on 4 vCPUs (Intel Xeon).", "r²SCAN single point (16 atoms, 280 k-points): 36 s on 4 vCPUs (Intel Xeon).", "Together these used 4.1 vCPU-minutes."]}}